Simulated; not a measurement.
{"formula": "C12H10F13IN2S", "space_group": "P-1", "property": "Bader charges", "method": {"name": "r²SCAN+rVV10, with Bader's analysis of the density", "program": "our DFT code", "known_error": "In our tests on over 100 crystals, our DFT code's and VASP's mean charges of an element differed by 0.01 e in the median, and by about 0.3 e at most, in perchlorates, where our DFT code's match a calculation with all the electrons."}, "notes": ["Sites are numbered by element in the order of the structure's list, and are given only where an element's atoms differ by 0.05 e or more.", "A Bader charge is not an oxidation state: in a salt it's usually smaller, and in an alloy it also counts how the atoms share the space.", "Our own script averages the atoms' charges, and gives any maximum of the density on a bond between two like atoms of a non-metal or metalloid to those atoms.", "The values leave out spin–orbit coupling.", "The remaining notes are on the crystal's structure and ground state.", "In a crystal of molecules, the gap in r²SCAN+rVV10 was typically 35 to 45% narrower than by G₀W₀ in our tests.", "With spin–orbit coupling a gap in r²SCAN+rVV10 is usually too narrow, so it needn't be nearer the real one than the gap without."], "caution": "The crystal's structure or ground state is in some doubt; see the notes after the results.", "values": {"mean_charges_e": {"C": 0.86, "H": 0.14, "N": -1.32, "S": 0.26, "I": -0.7, "F": -0.66}, "charges_of_unlike_sites_e": {"C1": 0.88, "C2": -0.08, "C3": 0.39, "C4": 1.23, "C5": 0.3, "C6": 1.3, "C7": 0.41, "C8": 0.01, "C9": 1.31, "C10": 1.27, "C11": 1.29, "C12": 1.97, "H1": 0.08, "H2": 0.09, "H3": 0.09, "H4": 0.5, "H5": 0.16, "H6": 0.08, "H7": 0.07, "H8": 0.08, "H9": 0.16, "H10": 0.09}, "mean_basin_volumes_Å3": {"C": 6.6, "H": 6.0, "N": 11.7, "S": 24.8, "I": 54.8, "F": 14.2}}, "structure": {"cell": {"a": 6.229, "b": 8.742, "c": 16.163, "alpha": 82.64, "beta": 82.33, "gamma": 87.36}, "sites": [["C", "2i", 0.0429, 0.3224, 0.1142], ["C", "2i", 0.1156, 0.5331, 0.2209], ["C", "2i", 0.15, 0.8337, 0.9425], ["C", "2i", 0.1534, 0.6625, 0.348], ["C", "2i", 0.1668, 0.0462, 0.1262], ["C", "2i", 0.1896, 0.7762, 0.4894], ["C", "2i", 0.2393, 0.6893, 0.9547], ["C", "2i", 0.2457, 0.5401, 0.2938], ["C", "2i", 0.2299, 0.8849, 0.6299], ["C", "2i", 0.2794, 0.6634, 0.425], ["C", "2i", 0.3163, 0.7687, 0.567], ["C", "2i", 0.3548, 0.8766, 0.7074], ["H", "2i", 0.0504, 0.501, 0.757], ["H", "2i", 0.115, 0.6428, 0.1804], ["H", "2i", 0.0814, 0.9398, 0.1278], ["H", "2i", 0.1563, 0.4791, 0.9152], ["H", "2i", 0.198, 0.9429, 0.9574], ["H", "2i", 0.2102, 0.0562, 0.1883], ["H", "2i", 0.2437, 0.4292, 0.3335], ["H", "2i", 0.313, 0.0468, 0.0807], ["H", "2i", 0.3778, 0.6474, 0.9854], ["H", "2i", 0.4137, 0.5683, 0.2698], ["N", "2i", 0.0225, 0.1747, 0.1017], ["N", "2i", 0.1165, 0.5946, 0.92], ["S", "2i", 0.2513, 0.3853, 0.1601], ["I", "2i", 0.3619, 0.2465, 0.8937], ["F", "2i", 0.0179, 0.2568, 0.4814], ["F", "2i", 0.0215, 0.8552, 0.6603], ["F", "2i", 0.0587, 0.3624, 0.6232], ["F", "2i", 0.1635, 0.8055, 0.3035], ["F", "2i", 0.1981, 0.9213, 0.4496], ["F", "2i", 0.2782, 0.5189, 0.4666], ["F", "2i", 0.2429, 0.0298, 0.5911], ["F", "2i", 0.3021, 0.6257, 0.6098], ["F", "2i", 0.2709, 0.9845, 0.7541], ["F", "2i", 0.3313, 0.7383, 0.7535], ["F", "2i", 0.4352, 0.0993, 0.315], ["F", "2i", 0.4858, 0.6995, 0.395], ["F", "2i", 0.4741, 0.2024, 0.4598]], "relaxed_in": "r²SCAN+rVV10", "starting_structure": "a measured one from the Crystallography Open Database"}, "ground_state": {"method": "r²SCAN+rVV10", "program": "our DFT code", "energy_above_hull_meV_per_atom": 242, "magnetic_order": "none"}, "notes_on_the_results": {"notes": ["The remaining notes are on the crystal's structure and ground state.", "Its volume ends 7% smaller than in the measured structure from which it began. The calculation leaves out thermal and zero-point expansion.", "The ground state's band edges weren't searched for again with spin–orbit coupling, so its gap with that may be too wide."]}, "run_times": {"this_property": ["Our DFT code, r²SCAN+rVV10 single point with Bader charges (78 atoms, 48 k-points): 2.0 min on 16 vCPUs (Intel Xeon)."]}}